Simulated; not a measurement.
{"formula": "Mg3(SO4)2(OH)2", "space_group": "P4_32_12", "property": "effective masses", "method": {"name": "r²SCAN without spin–orbit coupling or phonons, as the bare bands' conductivity masses, averaged over each edge's carriers at 300 K", "program": "The DFT code and BoltzTraP2 26.3.1", "known_error": "We have no test on bands as narrow as its holes', whose masses depend strongly on the functional, and whose real carriers often hop as small polarons, while in our tests the electrons' masses of 12 semiconductors were 8% off HSE06's."}, "notes": ["A carrier's mass is the harmonic mean over directions.", "The distance to the next band is the least at one k-point, among the states within 0.1 eV of the edge.", "The remaining notes are on the crystal's structure and ground state.", "The gap in r²SCAN is typically 20 to 30% too narrow, by our tests."], "caution": "The crystal's structure or ground state is in some doubt; see the notes after the results.", "structure": {"cell": {"a": 7.457, "c": 12.91}, "sites": [["Mg", "4a", 0.1236, 0.1236, 0], ["Mg", "8b", 0.1018, 0.3564, 0.7563], ["H", "8b", 0.1023, 0.821, 0.3592], ["S", "8b", 0.0023, 0.7494, 0.8726], ["O", "8b", 0.0115, 0.7426, 0.3876], ["O", "8b", 0.1082, 0.1388, 0.3052], ["O", "8b", 0.1108, 0.3579, 0.4413], ["O", "8b", 0.118, 0.6276, 0.8101], ["O", "8b", 0.1243, 0.8666, 0.9336]], "relaxed_in": "r²SCAN", "starting_structure": "a measured one from the Crystallography Open Database"}, "values": {"electron_mass_mₑ": 0.51, "electron_masses_by_direction_mₑ": {"in the ab plane": 0.5, "along c": 0.53}, "electron_density_of_states_mass_mₑ": 0.5, "effective_density_of_conduction_states_at_300_K_per_cm3": 9e+18, "conduction_bottom_at": "Γ", "distance_to_the_next_conduction_band_eV": 0.83, "hole_mass_mₑ": 5.6, "hole_masses_by_direction_mₑ": {"in the ab plane": 4.4, "along c": 13}, "hole_density_of_states_mass_mₑ": 9.1, "effective_density_of_valence_states_at_300_K_per_cm3": 6.9e+20, "valence_top_at": "M", "distance_to_the_next_valence_band_eV": 0.0}, "ground_state": {"method": "r²SCAN", "program": "dft", "energy_above_hull_meV_per_atom": 0, "magnetic_order": "none"}, "notes_on_the_results": {"notes": ["Two bands meet at the valence top, to within 5 meV.", "The remaining notes are on the crystal's structure and ground state.", "Learned potentials relaxed some other structures of this formula and put them higher, and DFT didn't calculate them, so one may still be lower."]}, "run_times": {"this_property": ["r²SCAN single point with band energies, 6 runs (68 atoms, 18 k-points): from 19 s (bands at 16 k-points) to 5.5 min (bands at 320 k-points) on 16 vCPUs (AMD EPYC), summing to 14 min.", "BoltzTraP2, band interpolation and Boltzmann transport (68 atoms, 18 bands, 215 irreducible k-points): 5 s on 4 vCPUs (AMD EPYC).", "Together these used 3.7 vCPU-hours."]}}